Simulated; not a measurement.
{"property": "how strain changes a hop's barrier", "host": "zinc-blende ZnSe", "formula": "ZnSe", "defect": "an interstitial Mn", "symbol": "Mn_i", "method": "Plane-wave PAW DFT, in a supercell of 256 sites with one k-point away from Γ, Gaussian smearing of 0.01 eV and no symmetry, at 0 K and without vibrations, dispersion or spin–orbit coupling. The starts are the lowest form and the highest saddle of the lowest path for long-range travel that a search with elastic bands had found in r²SCAN, without strain and with an older build. r²SCAN relaxed the atoms to 0.005 eV/Å without strain, and to 0.01 at each strain of the series. The saddle, to twice those forces, came from a minimum-mode search that tested its curvature and order once but not its ends, and was mostly followed by relaxations across that mode and our own Newton steps along it. HSE06 and PBEsol each moved the atoms again, without strain. Each method has its own lattice and elastic constants, and its cutoff's middle is 570 eV in r²SCAN, 390 eV in HSE06 and 390 eV in PBEsol. Each relaxed cell was searched for lower electronic states, with an open shell's net spin held. A strained one starts from the unstrained structure and magnetic order, so another form may come lower under strain. Dipoles come from the stress less the perfect supercell's, averaged over the defect's own symmetry. Charged formation energies have Kumagai and Oba's correction, with r²SCAN's static permittivity and its slope in the strain. Their dipoles take the band edge's own slope, in place of the program's estimated offset. A barrier is a plain difference of energies.", "known_error": "This kind missed its check against measurements. The main methods missed five measured migration volumes, all small, by 93% of their mean size on average. Only one was in a host with a gap, germanium, where r²SCAN has the right sign but over twice the size. No saddle's anisotropy was checked. A migration volume can depend on the supercell's size, mostly in oxides and Ge. In r²SCAN a larger supercell changed 13 of 77 migration volumes by over 10% and 0.5 Å³, with a median of 19% among those. Ten of them were among the 32 in oxides, and two among the five in Ge.", "definitions": "Strain and stress are positive in tension. The conventional cell's a lies along x and its b in the plane of x and y, and tensors are listed as xx, yy, zz, yz, xz and xy. The elastic dipole is minus the formation energy's slope in the strain, with the atoms' chemical potentials fixed. The relaxation volume is that energy's slope in the pressure, where 1 Å³ is 6.24 meV/GPa. It's the crystal's change of volume at a fixed number of sites. An atom's listed neighbours are only its nearest, and may leave out bonds that are over about a tenth longer. A charged defect's values depend on where its electrons go, and have the Fermi level tied to the valence band's top unless they name the conduction band. Where a strain splits either edge, dipoles and slopes take its mean. The barrier is the saddle's energy over the lowest form's, which needn't lie beside it, and leaves out the defect's formation. The migration dipole is the saddle's less the mean over the lowest form's orientations, and a positive migration volume means that pressure raises the barrier. Under biaxial strain the crystal is a film on the named plane with a free face, and under uniaxial stress a bar along the named direction with free sides, both by linear elasticity. Slopes are for the printed orientation under each equivalent plane or direction. The series takes at each sign the one that lowers the energy most, as if the defect could turn, and does so for the form and the saddle separately, so it gives the easiest copy of this hop, which needn't be enough for long-range travel. The barrier's slopes hold only while a strain splits the lowest form's orientations by less than kT.", "notes": ["This charge needn't be the stable one at a given Fermi level."], "host_crystal": {"space_group": "F-43m", "a_b_c_Å": {"r²SCAN": [5.667, 5.667, 5.667], "HSE06": [5.701, 5.701, 5.701], "PBEsol": [5.634, 5.634, 5.634]}, "volume_per_atom_Å3": {"r²SCAN": 22.74, "HSE06": 23.16, "PBEsol": 22.35}, "bulk_modulus_GPa": {"r²SCAN": 65, "HSE06": 62, "PBEsol": 65}, "elastic_constants_in_r²SCAN_GPa": {"C11": 90, "C12": 53, "C44": 41}, "band_gap_eV": {"r²SCAN": 1.88, "HSE06": 2.34, "PBEsol": 1.24}, "gap_under_pressure_meV_per_GPa": {"r²SCAN": 65.7, "HSE06": 72.1, "PBEsol": 60.9}}, "lowest_form": {"charge": 2, "net_spin_μB": 5, "structure_in_r²SCAN": {"point_group_within_0.04_Å": "-43m", "in_words": "One Mn lies between the sites, with 4 Se at 2.49 to 2.50 Å and 6 Zn at 2.99 Å. The largest moments, in μB, are 4.26 on Mn, 0.12 on Se, 0.12 on Se and 0.12 on Se.", "nearest_atoms_Å": ["Mn 0.00 0.00 0.00", "Se -1.44 -1.44 -1.44", "Se 1.44 1.44 -1.44", "Se 1.44 -1.44 1.44", "Se -1.44 1.44 1.44", "Zn 0.00 0.00 2.99", "Zn 0.00 0.00 -2.99", "Zn 0.00 -2.99 0.00", "Zn 2.99 0.00 0.00", "Zn -2.99 0.00 0.00", "Zn 0.00 2.99 0.00"]}, "Bader_charges_and_volumes_in_r²SCAN": "Mn +1.06 e and 12.9 Å³; the perfect host's Se -0.84 e and 30.9 Å³; the perfect host's Zn +0.84 e and 14.6 Å³", "elastic_dipole_eV": {"r²SCAN": [10.6, 10.6, 10.6, 0.0, 0.0, 0.0], "HSE06": [10.6, 10.6, 10.6, 0.0, 0.0, 0.0], "PBEsol": [9.4, 9.4, 9.4, 0.0, 0.0, 0.0]}, "relaxation_volume_Å3": {"r²SCAN": 26.1, "HSE06": 27.3, "PBEsol": 23.2}, "relaxation_volume_with_the_Fermi_level_at_the_conduction_band_Å3": {"r²SCAN": 47.1, "HSE06": 50.5, "PBEsol": 42.7}}, "saddle": {"charge": 2, "net_spin_μB": 5, "structure_in_r²SCAN": {"point_group_within_0.04_Å": "3m", "in_words": "One Mn lies between the sites, with 3 Se at 2.43 Å and 3 Zn at 2.67 Å. The host's other largest moves are Zn by 0.32 Å, Zn by 0.32 Å and Zn by 0.32 Å. The largest moments, in μB, are 4.28 on Mn, 0.13 on Se, 0.13 on Se and 0.13 on Se.", "nearest_atoms_Å": ["Mn 0.00 0.00 0.00", "Se 0.76 0.76 -2.19", "Se 0.76 -2.19 0.76", "Se -2.19 0.76 0.76", "Zn -0.78 -0.78 2.44", "Zn 2.44 -0.78 -0.78", "Zn -0.78 2.44 -0.78"]}, "Bader_charges_and_volumes_in_r²SCAN": "Mn +1.03 e and 13.5 Å³", "elastic_dipole_eV": {"r²SCAN": [11.4, 11.4, 11.4, -0.9, -0.9, -0.9], "HSE06": [11.2, 11.2, 11.2, -1.0, -1.0, -1.0], "PBEsol": [10.4, 10.4, 10.4, -0.7, -0.7, -0.7]}, "relaxation_volume_Å3": {"r²SCAN": 28.0, "HSE06": 28.9, "PBEsol": 25.6}, "relaxation_volume_with_the_Fermi_level_at_the_conduction_band_Å3": {"r²SCAN": 49.0, "HSE06": 52.0, "PBEsol": 45.2}}, "hop": {"largest_moves_between_its_ends": "Mn by (1.4, 1.4, 1.4) Å", "barrier_eV": {"r²SCAN": 0.7, "HSE06": 0.73, "PBEsol": 0.65}, "migration_dipole_eV": {"r²SCAN": [0.8, 0.8, 0.8, -0.9, -0.9, -0.9], "HSE06": [0.6, 0.6, 0.6, -1.0, -1.0, -1.0], "PBEsol": [1.0, 1.0, 1.0, -0.7, -0.7, -0.7]}, "migration_volume_Å3": {"r²SCAN": 1.9, "HSE06": 1.5, "PBEsol": 2.4}, "slopes_of_the_barrier": {"meV_per_%_of_biaxial_strain": {"(0 0 1), (0 1 0), (1 0 0)": {"r²SCAN": -6, "HSE06": -5, "PBEsol": -8}}, "meV_per_%_of_strain_under_uniaxial_stress": {"[1 1 0], [0 1 1], [1 0 1]": {"r²SCAN": 6, "HSE06": 8, "PBEsol": 3}, "[1 -1 0], [1 0 -1], [0 1 -1]": {"r²SCAN": -12, "HSE06": -13, "PBEsol": -11}}}, "classical_rates_with_an_assumed_prefactor_of_1e13_per_s": {"at_400_°C": {"log10_of_hops_per_s": {"r²SCAN": 7.8, "HSE06": 7.5, "PBEsol": 8.1}, "factor_at_1_GPa_of_pressure": {"r²SCAN": 0.82, "HSE06": 0.85, "PBEsol": 0.77}, "range_of_the_methods_in_decades": 0.6}}}, "agreement_of_the_methods": "Each of the defect's volumes and slopes has 3 methods. Of the 6 that aren't close to zero, they agree on every sign, and their range is a median 15% of the largest size.", "series_in_r²SCAN": {"hydrostatic_pressure": {"volume_change_%": [-1.5, 0.0, 1.5], "pressure_GPa": [1.02, 0.0, -0.95], "lowest_form": {"mean_distance_from_Mn_to_its_4_nearest_Se_Å": [2.488, 2.494, 2.501]}, "saddle": {"mean_distance_from_Mn_to_its_3_nearest_Se_Å": [2.428, 2.433, 2.439]}, "barrier_eV": [0.708, 0.696, 0.684]}, "biaxial_strain_on_(0 0 1)_unless_another_is_named": {"strain_%": [-2.0, -1.0, 0.0, 1.0, 2.0], "stress_GPa": [-1.73, -0.84, 0.0, 0.78, 1.52], "volume_change_per_unit_strain": 0.83, "lowest_form": {"mean_distance_from_Mn_to_its_4_nearest_Se_Å": [2.488, 2.491, 2.494, 2.498, 2.502]}, "saddle": {"mean_distance_from_Mn_to_its_3_nearest_Se_Å": [2.425, 2.43, 2.433, 2.437, 2.44]}, "barrier_eV": [0.704, 0.701, 0.696, 0.688, 0.678]}, "uniaxial_stress_along_[1 1 0]_unless_another_is_named": {"strain_%": [-1.0, 0.0, 1.0], "stress_GPa": [-0.83, 0.0, 0.8], "volume_change_per_unit_strain": 0.42, "lowest_form": {"mean_distance_from_Mn_to_its_4_nearest_Se_Å": [2.493, 2.494, 2.497]}, "saddle": {"direction": ["[1 1 0]", null, "[1 -1 0]"], "mean_distance_from_Mn_to_its_3_nearest_Se_Å": [2.434, 2.433, 2.437]}, "barrier_eV": [0.689, 0.696, 0.684]}}, "run_times": ["r²SCAN relaxation and search for lower states of the perfect supercell, in the DFT code (256 atoms): 510 s on 32 vCPUs (Intel Xeon).", "r²SCAN relaxation and search for lower states, in the DFT code (257 atoms): 1,283 s on 32 vCPUs (AMD EPYC 9755).", "r²SCAN relaxations and searches for lower states under strain of the perfect supercell, in the DFT code, 4 runs (256 atoms): 1,043 to 2,031 s each on 32 vCPUs (AMD EPYC, Intel Xeon).", "r²SCAN relaxations and searches for lower states under strain, in the DFT code (257 atoms): 8,285 s on 32 vCPUs (AMD EPYC 9755).", "r²SCAN saddle search and search for lower states, in the DFT code (257 atoms): 4,621 s on 32 vCPUs (Intel Xeon 6975P-C).", "r²SCAN saddle searches and searches for lower states under strain, in the DFT code (257 atoms): 7,818 s on 32 vCPUs (Intel Xeon 6975P-C).", "HSE06 relaxation and search for lower states of the perfect supercell, in the DFT code (256 atoms): 89 s on one H100.", "HSE06 relaxation and search for lower states, in the DFT code (257 atoms): 100 s on one H100.", "HSE06 saddle search and search for lower states, in the DFT code (257 atoms): 124 s on one H100.", "PBEsol relaxation and search for lower states of the perfect supercell, in the DFT code (256 atoms): 365 s on 32 vCPUs (AMD EPYC 9755).", "PBEsol relaxation and search for lower states, in the DFT code (257 atoms): 534 s on 32 vCPUs (AMD EPYC 9755).", "PBEsol saddle search and search for lower states, in the DFT code (257 atoms): 641 s on 32 vCPUs (Intel Xeon 6975P-C)."]}